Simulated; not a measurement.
{"formula": "CsCl", "space_group": "Fm-3m", "property": "large polarons", "method": {"name": "r²SCAN+rVV10, by Fröhlich's model and Feynman's solution of it, from the band masses, the Born charges and the vibrations at Γ, with the response to a field in r²SCAN", "program": "dft", "known_error": "In our tests on six simple semiconductors and halides, the electrons' coupling lay within 20% of the value that follows from measurements in five (listed by Devreese, arXiv:cond-mat/0004497) and was half of it in CuCl (whose measured phonon we took from memory), and holes, edges of d or f bands and compounds of Pb, Bi or Po weren't tested."}, "notes": ["Masses are in electron masses, at the polar phonons' energy from each band edge, and α is the Fröhlich coupling. The model leaves out short-range forces, which can trap a carrier whatever its α.", "The remaining notes are on the crystal's structure and ground state.", "A real form can lie above another if it is made at high pressure or temperature. DFT can also misrank two forms, as r²SCAN puts rutile above anatase, and hcp Co above bcc.", "The gap of a halide in r²SCAN+rVV10 is typically 25 to 35% too narrow, by our tests."], "structure": {"cell": {"a": 6.923}, "sites": [["Cs", "4a", 0, 0, 0], ["Cl", "4b", 0.5, 0.5, 0.5]], "relaxed_in": "r²SCAN+rVV10", "starting_structure": "a calculated one from the Materials Project"}, "values": {"electron_frohlich_coupling": 3.76, "electron_polaron_binding_meV": 79, "electron_polaron_mass_m_e": 0.98, "hole_frohlich_coupling": 11.1, "hole_polaron_binding_meV": null, "hole_polaron_mass_m_e": null, "mean_longitudinal_polar_phonon_meV": 20}, "ground_state": {"method": "r²SCAN+rVV10", "program": "dft", "energy_above_hull_meV_per_atom": 39, "magnetic_order": "none"}, "notes_on_the_results": {"notes": ["ε∞ is 2.37 and ε₀ is 5.05, and 1/ε∞ − 1/ε₀, as a mean over directions, is 0.224. The longitudinal polar modes that screen most lie at about 20 meV.", "Electrons, at Γ: the conductivity mass is 0.41, and α uses ⟨√m⟩² = 0.41. Summed over the polar modes, α is 3.76, and with a mean phonon of 20 meV the length √(ħ/2mω) is 21.6 Å. The polaron is bound by 79.0 meV, and its mass is 0.98.", "Holes, at X: the conductivity mass is 2.4, and α uses ⟨√m⟩² = 3.6, over 3 bands. Summed over the polar modes, α is 11.10, and with a mean phonon of 20 meV the length √(ħ/2mω) is 7.3 Å. The polaron is bound by 317 meV, and its mass is 500. The bands' mixing, which is left out, would make the polaron heavier. By direction and band, the masses run from about 0.71 to 33 or more, so one mass stands for them only roughly. The polaron's binding and mass count as no value, since so strongly coupled a carrier may well trap itself and hop, which a large polaron's model doesn't describe. Another valley at Γ, 0.05 eV further from the gap, is left out.", "Each band within 0.12 eV of an edge is calculated out to 0.4 Å⁻¹ from it, and interpolated smoothly between the calculated directions. The conductivity mass is from the carriers' mean squared speed in those bands, by Boltzmann's weights. Their kT is set to two fifths of the phonons' energy, so that a parabolic band's current would be carried at that energy.", "For the coupling and the range of masses, a band is taken as a parabola in each direction, which understates α and the polaron's mass where it flattens further out. Where it doesn't reach the phonons' energy, the parabola is fitted where it comes nearest to that, and is rough. In the coupling, a split-off band counts by its Boltzmann factor at 300 K, or is left out if it's over 0.04 eV away and flat in some direction. A polaron's mass is the conductivity mass times the factor that Feynman's whole solution gives for the ellipsoid that best fits its band.", "The remaining notes are on the crystal's structure and ground state.", "The crystal lies 39 meV per atom above another structure of this formula, a measured one (COD 9008789) in space group Pm-3m."]}, "run_times": {"this_property": ["r²SCAN+rVV10 finite-difference Γ-point phonons with their ground state (2 atoms, 5×5×5 k-mesh): 11 s on 4 vCPUs (Intel Xeon).", "r²SCAN DFPT permittivity and Born charges with their ground state (2 atoms, 5×5×5 k-mesh, further k-points of its own for the field's response): 8 s on 4 vCPUs (AMD EPYC).", "r²SCAN+rVV10 single point with band energies, 4 runs (2 atoms, 5×5×5 k-mesh): from 3 s (bands at 2 k-points) to 6 s (bands at 49 k-points) on 4 vCPUs (Intel Xeon), summing to 17 s.", "r²SCAN+rVV10 single point with band energies (2 atoms, 5×5×5 k-mesh, bands at 169 k-points): 9 s on 4 vCPUs (Intel Xeon).", "Together these used 3.0 vCPU-minutes."]}}